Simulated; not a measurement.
{"formula": "V5Fe4Ru", "space_group": "P4/mmm", "property": "magnetocrystalline anisotropy and orbital moments", "method": {"name": "r²SCAN with spin–orbit coupling, in the projected form, by second variation, summed by tetrahedra", "program": "dft", "known_error": "On 20 ferromagnetic metals in our tests, given their measured structures and orders, it had the measured easy direction for 16 and the anisotropy constant within a factor of two for 10, but another order can reverse its sign. r²SCAN has no unique form for spins that can tilt. On 60 random magnets with small cells, in the DFT code but with smearing, older PAW data and coarser k-meshes, the spin–orbit part in its multicollinear form, which we trust less, differed from the projected form's by a median of 21%, and had the other sign for 6. In the projected form, second variation came within 10% of self-consistent runs for 56 of the 58 of those that had both."}, "notes": ["These values belong to the calculated collinear order, which may well not be the real one, and another order would have others.", "The anisotropy is for 0 K, and includes the dipolar energy. We haven't tested the orbital moments against measurements.", "The remaining notes are on the crystal's structure and ground state.", "r²SCAN puts the magnetic metals Cr, Fe and Co too low in energy beside many of their compounds, so one that has been made can seem unstable, most of all where that element is among its competing phases.", "r²SCAN can give a metal moments that are too large, or that the real one lacks, and can choose the wrong order."], "caution": "Some of these results are doubtful; see the notes after them.", "structure": {"cell": {"a": 2.941, "c": 14.732}, "sites": [["V", "1a", 0, 0, 0], ["V", "2g", 0, 0, 0.1987], ["V", "2g", 0, 0, 0.3956], ["Fe", "2h", 0.5, 0.5, 0.0997], ["Fe", "2h", 0.5, 0.5, 0.299], ["Ru", "1d", 0.5, 0.5, 0.5]], "relaxed_in": "r²SCAN", "starting_structure": "a calculated one from the Alexandria database"}, "values": {"anisotropy_constant_MJ_per_m3": 0.059, "anisotropy_energy_meV_per_magnetic_atom": 0.0052, "easy_axis": "c", "direction_is_clear_of_the_k_point_error": false, "spin_magnetisation_T": 0.25, "orbital_moments_μB": {"spins along c": {"V1": -0.025, "V2": -0.023, "V3": -0.011, "Fe1": 0.044, "Fe2": 0.04, "Ru": 0.015}, "spins along a": {"V1": -0.025, "V2": -0.024, "V3": -0.016, "Fe1": 0.042, "Fe2": 0.04, "Ru": 0.018}}}, "ground_state": {"method": "r²SCAN", "program": "dft", "energy_above_hull_meV_per_atom": 104, "magnetic_order": "ferrimagnetic"}, "notes_on_the_results": {"notes": ["In the calculated order, spins are opposed in all of the Fe2–V3 pairs at 2.52 Å and in all of the Fe1–V2 pairs at 2.54 Å. An element's sites are numbered as they come in the structure. The real crystal's pattern can be another.", "Spin–orbit coupling is added to the collinear state by second variation. In r²SCAN the spin moments within atomic spheres are V1 −1.35, V2 −1.32, V3 −0.85, Fe1 2.45, Fe2 2.38, Ru 0.25 μB. The magnetic atoms are taken to be those of V1, V2, V3, Fe1 and Fe2.", "The easy axis comes out as c. Spins at right angles to it, along a, cost 0.0052 meV per magnetic atom more, so K = 0.059 MJ/m³, to within about 0.051 from the k-points and how they are summed. K is too near its error, so which direction is easier isn't settled.", "In meV per magnetic atom, the energy along a less that along c is made of +0.0100 from spin–orbit coupling in second variation with smearing, −0.0019 from removing the smearing and −0.0029 from the dipolar fields between the atoms (without a sample's shape). Half the change in each element's spin–orbit energy is V +0.0043, Fe −0.0038, Ru +0.0093. That splits what two elements cause together equally between them, and would add up to the first part if second order were exact.", "Orbital moments are means over a site's atoms, projected on orthogonalised (Löwdin) atomic orbitals, in second variation, and positive where parallel to the atom's spin.", "The anisotropy field 2|K|/M would be 0.58 T and the hardness 1.07, but no field, magnetic hardness or energy product is given as a value, since K's sign isn't settled.", "The dipolar part is summed over the spin density of the run without spin–orbit coupling. It leaves out each atom's field on itself, taking an atom to be all the points that lie nearest to it.", "In its projected form, r²SCAN sees the spin density only along the direction that is being tested, so a tilt of the spins away from that direction has no exchange field.", "The finest k-mesh has 4,056 points. The directions' energies are summed on it by tetrahedra, which have no smearing but converge more slowly with the k-mesh. The density, the spin and orbital moments and the elements' shares have a Gaussian smearing of 0.1 eV. The PAW data and the cutoff, of 561 eV, are the defaults of the DFT code."]}, "run_times": {"this_property": ["r²SCAN single point (10 atoms, 507 k-points, spin-polarised): 37 s on 4 vCPUs (Intel Xeon).", "NumPy and SciPy, dipolar sum over the spin density: 7 s on 4 vCPUs (Intel Xeon).", "r²SCAN single point with force-theorem magnetic anisotropy, continued from the converged state (10 atoms, 507 k-points, 4,056-point k-mesh for the non-self-consistent bands, spin-polarised): 6.3 min on 4 vCPUs (Intel Xeon).", "Together these used 28 vCPU-minutes."]}}